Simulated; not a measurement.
{"formula": "AgSbO3", "space_group": "Fd-3m", "property": "an insulator's band gap by Slater's half-occupation idea, a semilocal stand-in for GW", "method": {"name": "the DFT-1/2 method, starting from the crystal as relaxed in r²SCAN", "program": "VASP 6.6.1; Quantum ESPRESSO 7.5 for the free atoms' tabulated potentials", "run_in": "PBEsol-1/2", "in_general": "Ferreira, Marques and Teles's method (2008) adds to PBEsol the change in an atom's potential on losing half an electron, cut off to give the widest gap. It is self-consistent, without spin–orbit coupling. Against Tran and Blaha's measured gaps (2017), ours average 0.3 eV too wide for 32 semiconductors (at worst 1.0), and too narrow for five wide-gap oxides (0.5), seven wide-gap halides (1.0), and copper(I) oxide and halides (0.9). Quantum ESPRESSO's atomic code gives that change in the potential, and VASP the levels. Our own scripts trim the change, add it to the PAW data, choose the shells and radii, and find the band edges.", "caveats": ["Its base functional and its rule for d shells were kept here partly because the alternatives overshot measured gaps further, and this crystal may have been among those compared."]}, "notes": ["In plain PBEsol, the valence top's projection on the atoms' orbitals is 52% Ag d and 47% O p. Half an electron was taken from each of Ag 4d and O 2p."], "values": {"band_gap_in_PBEsol-1/2_in_eV": 2.19, "excess_of_the_least_direct_gap_over_the_band_gap_in_PBEsol-1/2_in_eV": 0}, "structure": {"origin_choice": 2, "cell": {"a": 10.285}, "sites": [["Ag", "16c", 0, 0, 0], ["Sb", "16d", 0.5, 0.5, 0.5], ["O", "48f", 0.4257, 0.125, 0.125]], "relaxed_in": "r²SCAN", "starting_structure": "a measured one from the Crystallography Open Database"}, "notes_on_the_results": {"notes": ["Band gap in PBEsol-1/2, by VASP, on the structure that r²SCAN gave: 2.19 eV, direct, at Γ.", "The radii were scanned on a coarser k-mesh, where plain PBEsol gives a gap of 0.32 eV. Each shell was scanned with the other kept shells corrected. With Ag 4d's potential cut off at 1.29, 1.51 and 1.77 Å, the gap is 2.14, 2.18 and 2.04 eV, against 0.53 without it, so 1.45 Å was taken, at the peak of a curve through those. With O 2p's potential cut off at 1.12, 1.31 and 1.53 Å, the gap is 1.99, 2.19 and 1.93 eV, against 0.67 without it, so 1.30 Å was taken, at the peak of a curve through those.", "With the correction, the projection is 52% O p and 47% Ag d at the valence top, and 53% Sb s, 26% O s and 10% Ag s at the conduction bottom.", "Band gap in r²SCAN itself, by our DFT code in the ground state: 0.95 eV, direct, at Γ."]}, "run_times": {"this_calculation": ["VASP, PBEsol-1/2 ground state and band-edge search, with the coarser runs that choose the correction (20 atoms, 4×4×4 k-mesh): 14 min on 16 vCPUs (Intel Xeon)."]}}